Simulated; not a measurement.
{"title": "Diffusion of Pd through Nb, as an interstitial", "series": ["Guests in Nb, between the sites", "Pd in elemental metals, between the sites"], "method": "Plane-wave PAW DFT in our DFT code, in a neutral periodic cell of the ideal crystal, of fixed size, at 0 K, with no zero-point energy or spin–orbit coupling. The learned potential PET-OMat-S 1.0 proposed starting structures, and gives none of the values. r²SCAN relaxed them with quicker settings: a 2×2×2 k-mesh, a smearing of 0.2 eV, coarser grids, larger cores for a host's late metals, and plane waves that fade out around 390 eV. r²SCAN's energies are single points at those structures, on a 5×5×5 mesh (interpolated from a coarser one) with that cutoff at 390 eV and a search for lower electronic and magnetic states, and are extrapolated from a smearing of 0.1 eV to none. PBEsol, RPBE and optB86b-vdW gave single points on the coarse mesh, with spin only where r²SCAN has moments and with those structures stretched to each one's own lattice, and take r²SCAN's correction for the mesh.", "search": "The potential found 4 forms and tried 27 paths between them. r²SCAN then made 11 relaxations, screened the saddles that could matter by single points, and made 6 climbing-image elastic bands, from bent starts. No saddle's vibrations were calculated. The search lets the guest push out a host atom that stays near, but adds no other defect to the ideal crystal. This is diffusion through the perfect lattice, while in a real film grain boundaries are often much faster.", "definitions": "The migration barrier is the highest saddle of the lowest path found on which the guest can travel without end, over the defect's lowest form. The highest saddle over the guest's own element is the solution energy plus the barrier. The guest comes from face-centred cubic Pd. A relaxation volume is by how much the defect would swell a free crystal, and directions are on the conventional cell's three axes.", "known_errors": "Against measurements, the main method's activation energies, by the lower of both routes, were 24% off on average (0.28 eV, and at worst 56% too low, for Ni in Zr) for 5 fast diffusers in Ti and Zr. Differences between guests in one host were off by 0.26 eV, which is 26% of their mean size, and 6 of the 6 over 0.3 eV had the right sign. That misses our mark for the values. The barrier wasn't checked apart from the other terms. In tests, a final mesh 1.6 times as dense moved 9 barriers by 0.01 eV on average (0.4% of their size, and 0.03 eV at most), and 21 vacancies' formation energies by 0.03 eV on average (1.4% of their size, and 0.13 eV at most). Cells of twice the size moved 14 barriers by 0.09 eV on average (3.0% of their size, and 0.39 eV at most), and 12 vacancies' formation energies by 0.07 eV on average (2.3% of their size, and 0.29 eV at most). VASP in our DFT code's place moved 7 barriers by 0.01 eV on average (0.3% of their size, and 0.02 eV at most), and 4 vacancies' formation energies by 0.01 eV on average (0.3% of their size, and 0.02 eV at most). The search can miss a lower path or form. Of 53 routes that a test searched again, twice as hard and with other potentials, 4 ended with a saddle or a resting form over 0.1 eV lower, and 2 with one that much higher, by up to 23% of the barrier. ", "host": {"name": "Nb", "structure": "body-centred cubic", "space_group": "Im-3m (229)", "r²SCAN lattice constants, Å": [3.304, 3.304, 3.304], "r²SCAN bulk modulus, GPa": 175, "supercell": "108 sites, at least 14.02 Å from their images"}, "values": {"migration barrier, eV": {"r²SCAN": 0.21, "PBEsol": 0.22, "RPBE": 0.2, "optB86b-vdW": 0.21}, "solution energy, eV": {"r²SCAN": 2.35, "PBEsol": 2.7, "RPBE": 2.48, "optB86b-vdW": 2.65}, "highest saddle over the guest's own element, eV": {"r²SCAN": 2.56, "PBEsol": 2.92, "RPBE": 2.68, "optB86b-vdW": 2.86}, "highest saddle over the guest on a host's site, eV": {"r²SCAN": 3.44, "PBEsol": 3.82, "RPBE": 3.49, "optB86b-vdW": 3.73}, "directions": "That barrier is for travel in all three dimensions.", "agreement": "r²SCAN, PBEsol, RPBE and optB86b-vdW put the migration barrier from 0.20 to 0.22 eV, a spread of 10% of r²SCAN's value."}, "rates": {"about": "Each is log₁₀ of a rate in s⁻¹, as ν exp(−E/kT) with that functional's energy. ν is 2.7 THz, the frequency in a sine-shaped well of the limiting hop's r²SCAN height, length and mass. That leaves out the entropy and the number of equivalent hops, which can add two or more decades, and an error of 0.1 eV is 0.75 decades at 400 °C. Where the barrier is under a few kT, this law doesn't hold.", "one interstitial's passages over the highest saddle": {"100 °C": {"r²SCAN": 9.6, "PBEsol": 9.4, "RPBE": 9.7, "optB86b-vdW": 9.6}, "400 °C": {"r²SCAN": 10.9, "PBEsol": 10.8, "RPBE": 10.9, "optB86b-vdW": 10.9}, "800 °C": {"r²SCAN": 11.5, "PBEsol": 11.4, "RPBE": 11.5, "optB86b-vdW": 11.5}}}, "the lowest form, in r²SCAN": {"form": "The guest lies off the sites, 1.22 Å from the nearest. Empty or shared site: Nb (1.2 Å from the guest). An atom of Nb lies off the sites, 2.36 Å from the guest.", "guest's nearest atoms' distances, Å": {"Nb": [2.36, 2.49, 2.49, 2.71, 2.72]}, "guest's Bader charge, e": -1.42, "guest's Bader volume, Å³": 19.6, "guest's moment, μB": 0.0, "relaxation volume, Å³": 24.3, "atoms around the guest (x y z from it, Å)": "Nb 1.67 0.00 -1.67; Nb -1.01 2.03 1.03; Nb -1.02 -2.03 1.02; Nb -2.58 0.00 -0.85; Nb 0.85 0.00 2.58; Nb -0.74 -1.64 -2.50; Nb 2.50 1.64 0.74; Nb -0.74 1.64 -2.51; Nb 2.51 -1.64 0.74; Nb -2.47 0.00 2.47"}, "the highest saddle, in r²SCAN": {"on a hop in which": "the guest moves 1.11 Å", "guest's nearest atoms' distances, Å": {"Nb": [2.39, 2.39, 2.6, 2.61, 2.83, 2.83]}, "guest's Bader charge, e": -1.44, "guest's Bader volume, Å³": 19.8, "guest's moment, μB": 0.0, "relaxation volume, Å³": 24.7, "atoms around the guest (x y z from it, Å)": "Nb -1.32 -0.79 -1.82; Nb 1.33 1.81 0.80; Nb 0.89 -2.38 0.56; Nb -0.87 -0.55 2.39; Nb -2.53 1.16 0.49; Nb 2.54 -0.48 -1.15; Nb 0.82 1.16 -2.80; Nb -0.81 2.81 -1.15; Nb -2.45 -2.14 0.47; Nb 2.47 -0.46 2.15"}, "path": {"about": "Energies here are r²SCAN's with the quicker settings, over form A, which is the lowest with the final ones. These hops can be repeated without end, and each round advances the guest by 0.95 Å along [1 1 1] on average.", "forms": {"A": {"energy, eV": 0.0, "form": "The guest lies off the sites, 1.22 Å from the nearest. Empty or shared site: Nb (1.2 Å from the guest). An atom of Nb lies off the sites, 2.36 Å from the guest."}}, "hops": [{"from": "A", "to": "A", "in which": "the guest moves 1.11 Å", "top, eV": 0.2}]}, "run_times": ["r²SCAN relaxation of the perfect supercell, in our DFT code (108 atoms): 98 s on 16 vCPUs (AMD EPYC).", "r²SCAN single points at the full cutoff, on the fine mesh with a search for lower electronic states, and on the coarse mesh, in our DFT code (108 atoms): 810 s on 16 vCPUs (AMD EPYC).", "single points in PBEsol, RPBE, optB86b-vdW, in our DFT code (108 atoms): 197 s on 8 vCPUs (AMD EPYC).", "relaxations of a reference crystal or molecule in each functional, in our DFT code, 4 runs (1 atoms): 5 to 12 s each on 8 vCPUs (AMD EPYC, Intel Xeon).", "a search for forms and paths with the learned potential PET-OMat-S 1.0, which only proposes structures (109 atoms): 321 s on 8 vCPUs (Intel Xeon).", "a stretch of the search for the lowest path, which is many r²SCAN relaxations and elastic bands, in our DFT code (109 atoms): 170 s on one H100.", "r²SCAN single points at the full cutoff, on the fine mesh with a search for lower electronic states, and on the coarse mesh, in our DFT code, 2 runs (109 atoms): 38 to 39 s each on one H100.", "single points in PBEsol, RPBE, optB86b-vdW, in our DFT code (109 atoms): 16 s on one H100."]}